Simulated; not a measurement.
{"formula": "CsK2CuO2", "space_group": "Pnnm", "property": "relaxed structure and formation energy", "method": {"name": "r²SCAN", "program": "dft", "known_error": "On oxides and halides in our tests, it missed measured formation enthalpies by 0.07 eV per atom and volumes by 1% on average. Its competing phases and elements may have used any of our builds. Put on one zero, their energies agreed within 0.13 meV per atom in nine of ten, but about one magnetic run in fifty ended in another state."}, "notes": ["A learned potential took the relaxation's first steps, and DFT finished it. No distortion of lower symmetry was looked for, except any that an order of spins or orbitals brings, so the crystal may be unstable against one.", "The hull is built from a list of measured and predicted phases of these elements, in the same method. Most of those were relaxed by a learned potential and then loosely by DFT, which in a few left the potential's cell as it was.", "In our tests the cohesive energies of 22 transition metals missed by 0.4 eV per atom on average, and a compound carries its elements' errors in proportion.", "The formation energy is relative to bcc Cs, bcc K, fcc Cu and O₂ molecules.", "r²SCAN binds monovalent Cu in oxides too weakly against divalent Cu and the metal, by about 0.1 eV for each Cu atom in our test against measurement. So it makes Cu₂O unstable against CuO and Cu, though the real one is stable.", "r²SCAN puts Cu's and Ag's filled d levels too high, so such a compound's gap is typically 0.8 to 1.5 eV too narrow, and can close."], "structure": {"cell": {"a": 5.835, "b": 10.424, "c": 4.597}, "sites": [["Cs", "2a", 0, 0, 0], ["K", "4g", 0.4362, 0.2324, 0], ["Cu", "2c", 0, 0.5, 0], ["O", "4g", 0.1975, 0.6312, 0]], "relaxed_in": "r²SCAN", "before_relaxation": {"source": "a calculated one from the Alexandria database", "space_group": "Pnnm", "cell": {"a": 5.93, "b": 10.865, "c": 4.582}, "sites": [["Cs", "2a", 0, 0, 0], ["K", "4g", 0.4551, 0.2255, 0], ["Cu", "2c", 0, 0.5, 0], ["O", "4g", 0.1962, 0.6285, 0]]}}, "values": {"formation_energy_eV_per_atom": -1.167, "energy_above_hull_meV_per_atom": 22, "cohesive_energy_eV_per_atom": 3.16, "band_gap_eV": 1.91, "gap_is_direct": false, "least_direct_gap_eV": 1.99, "density_g_per_cm3": 3.64, "volume_Å3_per_atom": 23.3, "magnetic_order": "none", "dimensions_of_bonding": 3, "is_polar": false, "nearest_neighbours_Å": {"Cu–O": 1.79, "K–O": 2.57, "Cs–O": 3.2}, "neighbours": {"Cs": "4 O at 3.20 Å [CsO₄ square]", "K": "3 O (1 at 2.57 and 2 at 2.65 Å) [KO₃ trigonal plane]", "Cu": "2 O at 1.79 Å (180° apart)", "O": "1 Cu at 1.79 Å, 3 K (1 at 2.57 and 2 at 2.65 Å) and 2 Cs at 3.20 Å [OCuK₃Cs₂ octahedron, angles 73 to 121°]"}, "shortest_distances_of_other_pairs_Å": {"K–Cu": 3.36, "Cs–K": 3.51, "Cs–Cu": 3.71, "K–K": 3.73}, "lowest_mixture_of_other_formulas": [{"formula": "Cs3K9Cu4O8", "space_group": "Pm", "share_of_atoms": 0.889, "formation_energy_eV_per_atom": -1.187, "structure_is_from": "our own calculations"}, {"formula": "Cs3CuO2", "space_group": "P2_1/c", "share_of_atoms": 0.111, "formation_energy_eV_per_atom": -1.146, "structure_is_by_analogy": true}], "energy_above_that_mixture_meV_per_atom": 15}, "notes_on_the_results": {"notes": ["The crystal lies 22 meV per atom above another structure of this formula, one from our own calculations in space group Pnma. That structure has a formation energy of −1.189 eV per atom and 22.3 Å³ per atom, and is listed with 24 atoms in its primitive cell. On its own mesh of k-points, that structure's gap is 2.2 eV in r²SCAN.", "No moments survive from a start with parallel spins.", "The band gap is indirect, from the zone-boundary point k = (0, 0.5, 0.5) to Γ. The least direct gap lies at Γ. Here k is in the reciprocal axes of the conventional cell."]}, "run_times": {"relaxation_and_ground_state": ["The learned potential PET-MAD, first guess at the structure, which DFT may not use (12 atoms): 10 s on 4 vCPUs (AMD EPYC).", "r²SCAN single point, 2 runs (12 atoms): 14 s (36 k-points, spin-polarised) and 19 s (144 k-points) on 4 vCPUs (Intel Xeon).", "r²SCAN relaxation (12 atoms, 36 k-points, 5 steps): 18 s on 4 vCPUs (Intel Xeon).", "r²SCAN single point with band energies (12 atoms, 36 k-points, bands at 73 k-points): 11 s on 16 vCPUs (Intel Xeon).", "r²SCAN single point with band energies, 2 runs (12 atoms, 36 k-points): 9 s (bands at 7 k-points) and 11 s (bands at 17 k-points) on 4 vCPUs (Intel Xeon).", "Together these used 8.3 vCPU-minutes."]}}